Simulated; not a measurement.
{"formula": "CoAuTe4", "space_group": "C2/m", "property": "Bader charges", "method": {"name": "r²SCAN+rVV10, with Bader's analysis of the density", "program": "our DFT code", "known_error": "In our tests on over 100 crystals, our DFT code's and VASP's mean charges of an element differed by 0.01 e in the median, and by about 0.3 e at most, in perchlorates, where our DFT code's match a calculation with all the electrons."}, "notes": ["Sites are numbered by element in the order of the structure's list, and are given only where an element's atoms differ by 0.05 e or more.", "A Bader charge is not an oxidation state: in a salt it's usually smaller, and in an alloy it also counts how the atoms share the space.", "Our own script averages the atoms' charges, and gives any maximum of the density on a bond between two like atoms of a non-metal or metalloid to those atoms.", "Electrons between the atoms, as in an electride, count as an atom's unless the density has a maximum there.", "The values leave out spin–orbit coupling."], "caution": "The crystal's structure or ground state is in some doubt; see the notes after the results.", "structure": {"cell": {"a": 12.561, "b": 3.923, "c": 7.122, "beta": 123.36}, "sites": [["Co", "2a", 0, 0, 0], ["Au", "2d", 0, 0.5, 0.5], ["Te", "4i", 0.1431, 0, 0.8523], ["Te", "4i", 0.3815, 0, 0.7221]], "relaxed_in": "r²SCAN+rVV10", "starting_structure": "a calculated one from the Alexandria database"}, "values": {"mean_charges_e": {"Co": 0.16, "Au": -0.3, "Te": 0.03}, "charges_of_unlike_sites_e": {"Te1": 0.1, "Te2": -0.03}, "mean_basin_volumes_Å3": {"Co": 12.4, "Au": 22.9, "Te": 27.8}}, "ground_state": {"method": "r²SCAN+rVV10", "program": "our DFT code", "energy_above_hull_meV_per_atom": 22, "magnetic_order": "none"}, "notes_on_the_results": {"notes": ["The remaining notes are on the crystal's structure and ground state.", "Another structure of this formula, one built by analogy with a form of CoAuSe₄, in space group P2/m, lies 16 meV per atom below the crystal."]}, "run_times": {"this_property": ["Our DFT code, r²SCAN+rVV10 single point with Bader charges (6 atoms, 640 k-points): 9 s on 16 vCPUs (AMD EPYC)."]}}